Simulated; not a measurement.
{"formula": "C3H6BiI2NS2", "space_group": "C2/c", "property": "refractive index and optical absorption", "method": {"name": "r²SCAN+rVV10 by independent particles, moved to HSE06's gap, without excitons, local fields, phonons or spin–orbit coupling", "program": "dft", "known_error": "In our tests on 54 crystals with direct gaps over 1.2 eV, it missed the refractive index measured below the gap by 3% on average, while Abbe numbers were about a quarter too high, and absorption near the edge was often only half the measured."}, "notes": ["Local fields would lower the index and the absorption most for light polarised perpendicular to its chains.", "The onsets share the error of HSE06's gap. In our tests on 56 compounds of Tl, Pb or Bi, HSE06 without spin–orbit coupling missed the measured gap by 0.5 eV on average, and was usually too wide.", "Coordinates of k are in the reciprocal axes of the conventional cell.", "The remaining notes are on the crystal's structure and ground state.", "Without spin–orbit coupling, the gap in r²SCAN+rVV10 of a compound of Pb, Bi or Po can be far wider than the real one, as it is in PbTe and Bi₂Te₃.", "With spin–orbit coupling a gap in r²SCAN+rVV10 is usually too narrow, so it needn't be nearer the real one than the gap without."], "caution": "Some of these results are doubtful; see the notes after them.", "values": {"refractive_index_at_long_wavelengths": 2.22, "electronic_permittivity": 4.94, "refractive_index_at_589_nm": 2.38, "refractive_index_at_589_nm_by_polarisation": {"at 32° from a": 2.35, "along b": 2.37, "at 29° from c": 2.43}, "birefringence_at_long_wavelengths": 0.025, "birefringence_at_589_nm": 0.08, "abbe_number": 9.5, "onset_of_direct_absorption_at_1_per_μm_eV": 3.44, "onset_above_band_gap_eV": 0.06, "onset_of_direct_absorption_at_10_per_μm_eV": 3.45, "direct_absorption_at_589_nm_per_μm": 0, "efficiency_of_an_ideal_solar_cell_0.5_μm_thick_by_direct_absorption_percent": 1.5}, "structure": {"cell": {"a": 23.855, "b": 11.144, "c": 8.033, "beta": 92.84}, "sites": [["N", "8f", 0.1586, 0.0087, 0.2661], ["H", "8f", 0.096, 0.1241, 0.7773], ["H", "8f", 0.1086, 0.0716, 0.5738], ["H", "8f", 0.1581, 0.1673, 0.6802], ["H", "8f", 0.224, 0.0583, 0.4372], ["H", "8f", 0.1995, 0.0927, 0.9527], ["H", "8f", 0.2421, -0.0507, 0.288], ["Bi", "8f", 0.0904, 0.375, 0.187], ["C", "8f", 0.1283, 0.0945, 0.6946], ["C", "8f", 0.1399, 0.1195, 0.2406], ["C", "8f", 0.2091, 0.02, 0.8675], ["S", "8f", 0.0769, 0.1418, 0.1297], ["S", "8f", 0.1764, 0.2438, 0.3164], ["I", "8f", 0.0331, 0.3357, 0.5218], ["I", "8f", 0.1623, 0.4111, 0.8813]], "relaxed_in": "r²SCAN+rVV10", "starting_structure": "a measured one from the Crystallography Open Database"}, "ground_state": {"method": "r²SCAN+rVV10", "program": "dft", "energy_above_hull_meV_per_atom": 146, "magnetic_order": "none"}, "notes_on_the_results": {"notes": ["Every transition is moved up by 0.48 eV, which makes the least direct gap 3.44 eV, as in HSE06. The band gap in HSE06 is 3.38 eV, and without phonons nothing is absorbed between the two.", "The transition across r²SCAN+rVV10's least direct gap, at a point near k = (0, 0.44, 0.2), is allowed: its Kane energy 2|p|²/m is 1.00 eV, as a mean over polarisations.", "The polarisations' onsets lie close together: their spread, from where one reaches 1 per μm to where all do, is 0.07 eV.", "Up to 10 eV, the mean ε₂, smoothed by 0.1 eV, has peaks of 11 at 4.7 eV and 3.6 at 8.4 eV.", "Spin–orbit coupling, which is left out, narrows the least direct gap by 0.86 eV, and may move the onsets by as much. The Abbe number would be lower, with the edge so near to blue light. A solar cell's efficiency could be far from this one.", "The remaining notes are on the crystal's structure and ground state.", "The ground state's band edges weren't searched for again with spin–orbit coupling, so its gap with that may be too wide."]}, "run_times": {"this_property": ["HSE06 single point with band energies (60 atoms, 9 k-points, bands at 8 k-points): 66 s on 32 vCPUs (AMD EPYC).", "r²SCAN+rVV10 single point with independent-particle optics (60 atoms, 16 k-points, 8-point k-mesh for the optics, 378 bands, k·p interpolation between the k-points): 81 s on 16 vCPUs (AMD EPYC).", "r²SCAN+rVV10 single point with independent-particle optics (60 atoms, 16 k-points, 1 k-point for the optics, 102 empty bands): 52 s on 16 vCPUs (AMD EPYC).", "Together these used 71 vCPU-minutes."]}}